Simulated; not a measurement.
{"formula": "WGe2", "space_group": "I4/mmm", "property": "vacancy", "of": {"defect": "W vacancy", "charge": 0}, "method": {"name": "r²SCAN supercell, relaxed in a fixed cell", "program": "dft", "known_error": "In 25 pure metals the vacancy's energy was 0.3 eV from the measured one on average and up to 1.1 eV off; no alloy or metallic compound was checked, and of magnetic compounds only two oxides, whose O vacancies were 0.3 and 0.9 eV too high."}, "notes": ["It is in a supercell of 48 atoms that repeats every 9.4 Å.", "The values leave out spin–orbit coupling.", "The remaining notes are on the crystal's structure and ground state.", "The measured crystal that matches it was made under high pressure, and may be only metastable at normal pressure.", "A real form can lie above another if it is made at high pressure or temperature. DFT can also misrank two forms, as r²SCAN puts rutile above anatase, and hcp Co above bcc."], "caution": "Some of these results are doubtful; see the notes after them.", "values": {"formation_energy_with_its_atom_put_in_its_element_eV": 1.25, "the_same_with_no_atom_moved_eV": 1.42, "element_as": "bcc W (space group Im-3m)", "change_of_net_moment_muB": 0.0}, "structure": {"cell": {"a": 3.323, "c": 8.179}, "sites": [["W", "2a", 0, 0, 0], ["Ge", "4e", 0, 0, 0.3377]], "relaxed_in": "r²SCAN", "starting_structure": "a calculated one from the Materials Project"}, "ground_state": {"method": "r²SCAN", "program": "dft", "energy_above_hull_meV_per_atom": 127, "magnetic_order": "none"}, "notes_on_the_results": {"notes": ["Relaxing moves the nearest atoms: 10 Ge by 0.05 Å inwards on average.", "A learned potential (PET-OMat) gave DFT its first guess, and found no other low minimum by pushing the atoms around this vacancy.", "The crystal lies above a mixture that has elemental W, so W's chemical potential in it may be above the element's, which would raise the energy by as much.", "The remaining notes are on the crystal's structure and ground state.", "Another structure of this formula, one from the Materials Project in space group Pnma, lies 58 meV per atom below the crystal."]}, "run_times": {"this_property": ["The learned potential PET-OMat, relaxations of a supercell with a vacancy (47 atoms, 1 defect position): 22 s on 16 vCPUs (AMD EPYC).", "r²SCAN relaxation in a fixed cell, 2 runs (3×3×3 k-mesh): 17 s (48 atoms, 4 steps) and 21 s (47 atoms, 5 steps) on 16 vCPUs (AMD EPYC).", "r²SCAN single point, 3 runs (47 atoms): from 28 s (3×3×3 k-mesh, spin-polarised) to 46 s (200 k-points) on 16 vCPUs (AMD EPYC), summing to 1.9 min.", "r²SCAN single point, 3 runs: from 7 s (3 atoms, 432 k-points) to 50 s (47 atoms, 3×3×3 k-mesh) on 4 vCPUs (AMD EPYC), summing to 70 s.", "Together these used 50 vCPU-minutes.", "Its runs, timed or not, include those on the perfect crystal, but not any shared ones behind its element's energy."]}}